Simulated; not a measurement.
{"formula": "SnSe", "space_group": "I4mm", "property": "Mössbauer parameters", "of": {"nucleus": "119Sn"}, "method": {"name": "r²SCAN+rVV10", "program": "dft", "known_error": "In our tests its isomer shifts missed 27 measured ones by 0.12 mm/s on average, and its splittings were typically a quarter off, and too large for tin(II)."}, "notes": ["The parameters are for atoms at rest. Velocities are for the γ ray of 23.87 keV. The splitting has the sign of eQVzz, for the excited level's tabulated quadrupole moment Q of −132 mb (Stone, IAEA, INDC(NDS)-0833, 2021).", "The isomer shift is against CaSnO₃ or SnO₂, from the density at the nucleus by a straight line that is fitted to the measured shifts of 27 sites. How well it ranks similar crystals hasn't been tested.", "Spin–orbit coupling is left out, which can move the gradients at and beside Sn. In our tests it moved some heavy elements' by next to nothing, and Bi's in Bi₂Se₃ by over half.", "The remaining notes are on the crystal's structure and ground state.", "With spin–orbit coupling a gap in r²SCAN+rVV10 is usually too narrow, so it needn't be nearer the real one than the gap without."], "caution": "The crystal's structure or ground state is in some doubt; see the notes after the results.", "structure": {"cell": {"a": 4.234, "c": 6.007}, "sites": [["Sn", "2a", 0, 0, 0], ["Se", "2a", 0, 0, 0.4782]], "relaxed_in": "r²SCAN+rVV10", "starting_structure": "a calculated one from the Open Quantum Materials Database"}, "values": {"sites": {"Sn": {"isomer_shift_mm_per_s": 3.67, "quadrupole_splitting_mm_per_s": 0.09, "Vzz_1e21_V_per_m2": -1.12, "asymmetry": 0, "Vzz_axis": "along c (towards a neighbouring Se)"}}}, "ground_state": {"method": "r²SCAN+rVV10", "program": "dft", "energy_above_hull_meV_per_atom": 40, "magnetic_order": "none"}, "notes_on_the_results": {"notes": ["By Löwdin's projections, Sn's valence shell holds 1.88 s and 1.76 p electrons, of which the p orbital along the axis of Vzz holds 0.59 electrons, and the two across it 0.59 each on average. These counts move charge from anions to cations, so they compare only between sites with like neighbours, and to about 0.03 electron. In our tests an imbalance of under 0.2 electron followed the gradient poorly. In a few test crystals an s electron was worth about +3.6 mm/s of shift, and a p electron −0.4.", "The remaining notes are on the crystal's structure and ground state.", "The crystal's relaxation moved far from the starting structure.", "The crystal's relaxation began in space group Aem2 with 4 atoms in the primitive cell, and ended within 0.03 Å of the higher symmetry of space group I4mm.", "The crystal lies 40 meV per atom above another structure of this formula, one from the Materials Project in space group Pnma.", "In r²SCAN+rVV10, a gap as narrow as this crystal's is often half the real one, or less."]}, "run_times": {"this_property": ["r²SCAN+rVV10 single point with electric field gradients (2 atoms, 9×9×9 k-mesh): 5 s on 4 vCPUs (AMD EPYC).", "r²SCAN+rVV10 single point (2 atoms, 9×9×9 k-mesh): 6 s on 4 vCPUs (AMD EPYC).", "Together these used 44 vCPU-seconds."]}}